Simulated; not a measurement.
{"formula": "Cs3KAu3", "space_group": "C2/m", "property": "Bader charges", "method": {"name": "r²SCAN, with Bader's analysis of the density", "program": "our DFT code", "known_error": "In our tests on over 100 crystals, our DFT code's and VASP's mean charges of an element differed by 0.01 e in the median, and by about 0.3 e at most, in perchlorates, where our DFT code's match a calculation with all the electrons."}, "notes": ["Sites are numbered by element in the order of the structure's list, and are given only where an element's atoms differ by 0.05 e or more.", "A Bader charge is not an oxidation state: in a salt it's usually smaller, and in an alloy it also counts how the atoms share the space.", "Our own script averages the atoms' charges, and gives any maximum of the density on a bond between two like atoms of a non-metal or metalloid to those atoms.", "Electrons between the atoms, as in an electride, count as an atom's unless the density has a maximum there.", "The values leave out spin–orbit coupling."], "structure": {"cell": {"a": 11.985, "b": 13.043, "c": 8.33, "beta": 89.86}, "sites": [["Cs", "4g", 0, 0.1734, 0], ["Cs", "4h", 0, 0.2487, 0.5], ["Cs", "4i", 0.3018, 0, 0.8954], ["K", "4i", 0.2366, 0, 0.3835], ["Au", "4i", 0.0375, 0, 0.6667], ["Au", "8j", 0.2418, 0.278, 0.8263]], "relaxed_in": "r²SCAN", "starting_structure": "a calculated one from the Alexandria database"}, "values": {"mean_charges_e": {"Cs": 0.68, "K": 0.71, "Au": -0.89}, "charges_of_unlike_sites_e": {"Cs1": 0.71, "Cs2": 0.69, "Cs3": 0.64, "Au1": -0.85, "Au2": -0.91}, "mean_basin_volumes_Å3": {"Cs": 47.0, "K": 30.2, "Au": 49.2}, "electrons_outside_the_atoms_per_formula_unit": 0.08}, "ground_state": {"method": "r²SCAN", "program": "our DFT code", "energy_above_hull_meV_per_atom": 46, "magnetic_order": "none"}, "notes_on_the_results": {"notes": ["The density has maxima away from the nuclei, whose 0.08 electrons per formula unit belong to no atom.", "The basins leave out 2% of the cell, where the density is under 0.001 electrons per bohr³ or belongs to no atom."]}, "run_times": {"this_property": ["Our DFT code, r²SCAN single point with Bader charges (14 atoms, 144 k-points): 34 s on 16 vCPUs (Intel Xeon)."]}}